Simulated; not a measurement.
{"formula": "Sr4GeAs4", "space_group": "P4_2/nmc", "property": "orbital make-up of the electronic states", "method": {"name": "r²SCAN+rVV10, with Löwdin's projections of the states", "program": "our DFT code", "known_error": "In our tests on 61 crystals, our DFT code and VASP agreed within 0.05 eV on a centre and 1 point on a share nine times in ten, but another choice of orbitals often changes a share by 10 to 60% of itself, and typically moves a centre by 0.1 eV, or by 0.3 for an early metal's d and 0.7 for a metal's p."}, "notes": ["Our DFT code projects the states on free atoms' orbitals, made orthogonal by Löwdin's method, and our own script averages over energy, so counts and shares are approximate.", "A shell's centre is the mean energy of the middle 80% of its filled states, over all its element's atoms, and its marks are the means around their 10% and 90% points. Its count includes its share of the bonds, so a formally empty shell has one too.", "Energies are from the valence-band top, and states are counted down to −17 eV. A shell may have gaps between its marks, so its centre is a mean and needn't be a level. Weight in a distant band can pull a mark far out, and the centre too.", "The shares of the highest filled and the lowest empty state are means over any states that are degenerate with them. Those within 0.3 eV can differ, since a flatter band nearby can outweigh that state.", "The rest of the states lies in shells that aren't named, such as most elements' outer s, or in no orbital, as between the atoms. Most metals' empty p shells aren't projected on, so their neighbours' counts and shares take in part of that weight.", "The empty d shell of Sr is projected on for the shares, and not for the counts.", "The d shell of Sr is wide enough to take in part of the neighbours' states, so its weight in the filled states can be too high."], "caution": "The crystal's structure or ground state is in some doubt; see the notes after the results.", "structure": {"origin_choice": 2, "cell": {"a": 8.935, "c": 6.543}, "sites": [["Sr", "8g", 0.25, 0.017, 0.5634], ["Ge", "2a", 0.75, 0.25, 0.75], ["As", "8g", 0.25, 0.5196, 0.043]], "relaxed_in": "r²SCAN+rVV10", "starting_structure": "a calculated one from the Alexandria database"}, "values": {"filled_shells": {"Ge 4s": {"electrons_per_atom": 1.3, "centre_eV": -9.58, "lower_mark_eV": -11.9, "upper_mark_eV": -6.9}, "Ge 4p": {"electrons_per_atom": 2.6, "centre_eV": null, "lower_mark_eV": null, "upper_mark_eV": -2.8}, "As 4s": {"electrons_per_atom": 1.7, "centre_eV": -9.79, "lower_mark_eV": -11.3, "upper_mark_eV": -6.3}, "As 4p": {"electrons_per_atom": 4.5, "centre_eV": -1.6, "lower_mark_eV": -3.7, "upper_mark_eV": -0.5}}, "shares_within_0.3_eV_of_the_valence_band_top_percent": {"As 4p": 85, "Sr 4d": 12, "the rest": 2}, "shares_within_0.3_eV_of_the_conduction_band_bottom_percent": {"Sr 4d": 53, "As 4p": 28, "Ge 4s": 8, "Ge 4p": 2, "As 4s": 2, "the rest": 7}, "shares_of_the_highest_filled_state_percent": {"As 4p": 89, "Sr 4d": 7, "As 4s": 1, "the rest": 3}, "shares_of_the_lowest_empty_state_percent": {"Sr 4d": 56, "As 4p": 30, "Ge 4s": 8, "As 4s": 1, "the rest": 5}}, "ground_state": {"method": "r²SCAN+rVV10", "program": "our DFT code", "energy_above_hull_meV_per_atom": 30, "magnetic_order": "none"}, "notes_on_the_results": {"notes": ["Part of Ge 4p lies far down, among the s bands, which pull its lower mark down to −10.0 eV, and can pull its centre too, which comes out at −4.89 eV, so neither is given as a value.", "The remaining notes are on the crystal's structure and ground state.", "The crystal lies 30 meV per atom above another structure of this formula, one from the Materials Project in space group P-43n.", "In r²SCAN+rVV10, a gap as narrow as this crystal's is often half the real one, or less."]}, "run_times": {"this_property": ["Our DFT code, r²SCAN+rVV10 single point with density of states, 2 runs (18 atoms, 80 k-points, 441-point k-mesh for the density of states): 45 to 56 s each on 16 vCPUs (AMD EPYC).", "Of these, the runs added for the analysis of the shells (methods run: r²SCAN+rVV10) used 15 vCPU-minutes.", "Of these, the runs added for the analysis of the band edges (methods run: r²SCAN+rVV10) used 12 vCPU-minutes.", "A calculation may also rest on runs that weren't added for it."]}}